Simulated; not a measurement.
{"formula": "La3Pt2Cu2Ge4", "space_group": "Immm", "property": "Bader charges", "method": {"name": "r²SCAN, with Bader's analysis of the density", "program": "our DFT code", "known_error": "In our tests on over 100 crystals, our DFT code's and VASP's mean charges of an element differed by 0.01 e in the median, and by about 0.3 e at most, in perchlorates, where our DFT code's match a calculation with all the electrons."}, "notes": ["Sites are numbered by element in the order of the structure's list, and are given only where an element's atoms differ by 0.05 e or more.", "A Bader charge is not an oxidation state: in a salt it's usually smaller, and in an alloy it also counts how the atoms share the space.", "Our own script averages the atoms' charges, and gives any maximum of the density on a bond between two like atoms of a non-metal or metalloid to those atoms.", "Electrons between the atoms, as in an electride, count as an atom's unless the density has a maximum there.", "The values leave out spin–orbit coupling."], "values": {"mean_charges_e": {"La": 1.55, "Pt": -0.92, "Cu": -0.49, "Ge": -0.46}, "charges_of_unlike_sites_e": {"Ge1": -0.93, "Ge2": 0.01}, "mean_basin_volumes_Å3": {"La": 22.4, "Pt": 21.2, "Cu": 18.6, "Ge": 20.6}}, "structure": {"cell": {"a": 4.273, "b": 4.349, "c": 24.657}, "sites": [["La", "2a", 0, 0, 0], ["La", "4j", 0.5, 0, 0.149], ["Pt", "4i", 0, 0, 0.248], ["Cu", "4j", 0.5, 0, 0.4043], ["Ge", "4i", 0, 0, 0.4484], ["Ge", "4j", 0.5, 0, 0.306]], "relaxed_in": "r²SCAN", "starting_structure": "a calculated one from the Open Quantum Materials Database"}, "ground_state": {"method": "r²SCAN", "program": "our DFT code", "energy_above_hull_meV_per_atom": 95, "magnetic_order": "none"}, "run_times": {"this_property": ["Our DFT code, r²SCAN single point with Bader charges (11 atoms, 400 k-points): 38 s on 4 vCPUs (AMD EPYC)."]}}